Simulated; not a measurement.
{"material": "amorphous SiO₂/largely crystalline HfO₂ with an oxide layer of 50% Ac and 50% Tl, at 3.6×10¹⁴ cations/cm²", "family": "thinner and thicker dipole layers between amorphous silica and largely crystalline hafnia", "design": {"dopant": "Ac", "codopant": "Tl", "share": 50, "cations": 4}, "added_cations_1e14_per_cm2": {"Ac": 1.81, "Tl": 1.81}, "method": "Learned potentials made this structure. NEP89 quenched the two films, and PET-MAD relaxed them, and then, with every mass set to 25 u, melted the middle of the stack at 5000 K, held it at 3200 K for 4.5 ps, cooled it to 1400 K in 9 ps and then to 100 K, and relaxed it. r²SCAN at 500 eV (PAW, Γ point, dipole correction) then relaxed it for up to 12 steps, towards 0.12 eV/Å. Atoms tagged 0 stayed where the potentials put them, and those tagged 2 moved as one body. The undoped stacks' and crystalline oxides' values were calculated beforehand in the DFT code, with the same PAW files. A threshold shift is the vacuum step of a blank, which is the same stack with a layer of HfO₂, less this stack's. The blank's layer has as many cations as this one. What HSE06 adds to the blank is taken from a blank with eight. No cell was tested for whether bonds still join the silica to the hafnia.", "check_against_measurements": "At this dose the method failed its check. With La, Al and Y, mean shifts from the blank were 0.165 V off, where predicting no shift gives 0.166, though the three came out in the measured order. From the stack with no layer, which wasn't the check's zero, they were 0.05 V off. The measured values were interpolated or scaled from other doses, and the other elements and quantities are unchecked at this one. No measured shift was compared for Ac. No measured shift was compared for Tl.", "limits": "There is no silicon channel, gate metal or fixed charge, and the layer was put at the interface by hand. The potentials have no explicit long-range electrostatics. PET-MAD's energies favour large dipoles more than r²SCAN's do, so it probably exaggerates differences between layers. The slab's free faces can set its gap. The melt's height is fixed by an assumed volume for each oxide, which the added thickness mostly repeats.", "note": "This is one small glass. Its step scatters from glass to glass by 0.6 to 1.2 V, depending on the layer, so only the mean of many is a prediction. A state's shares are as the DFT code divides it among the atoms, and another division would give other shares.", "zero_of_the_shifts": "The blank only adds HfO₂ to HfO₂, which should shift nothing, yet its vacuum step lies 0.21 ± 0.05 V from that of the stack with no layer, for an unknown cause. So the zero of these shifts is unsure by about that much, and those from the blank were mostly more negative than the measured ones.", "threshold_shift_of_all_cells_V": {"mean": -0.551, "standard_error": 0.073, "cells": 127, "mean_from_the_stack_with_no_layer": -0.332}, "r2SCAN": {"vacuum_step_hafnia_less_silica_eV": 0.039, "slab_gap_eV": 4.034, "highest_filled_state_shares": {"O": 0.92, "Si": 0.0, "Hf": 0.04, "Tl": 0.0, "Ac": 0.04}, "lowest_empty_state_shares": {"O": 0.45, "Si": 0.02, "Hf": 0.21, "Tl": 0.3, "Ac": 0.02}, "threshold_shift_V": -0.33, "largest_force_left_eV_per_angstrom": 0.538, "dopants": {"Ac": {"effective_coordination_number": 5.2, "oxygen_bond_angstrom": 2.472, "share_of_its_oxygens_on_Si": 0.42, "share_of_its_oxygens_on_Hf": 0.67}, "Tl": {"effective_coordination_number": 4.84, "oxygen_bond_angstrom": 2.736, "share_of_its_oxygens_on_Si": 0.7, "share_of_its_oxygens_on_Hf": 0.3}}, "Si_O_Si_bridges": 46, "oxygens_on_one_Si": 4, "O_O_bonds": 0}, "structure_from_the_learned_potentials": {"cell_angstrom": [10.5, 10.5, 28.0], "elements": "O O O O Si O O Si O Si O Si O O O O O Si Si O O Si Si Si O Si O O O Si O O O Si Si O O O Si O Si O O Si O Si O O Si O O O O O Si O O O O O O Si O Si Si O O O Si O O Si O O Hf O O O O O Hf O Hf Hf O O O Hf Hf O Hf Hf O O Hf Hf O O O O O O O O O Hf O O Hf Hf O O O O O O O Hf O O O Hf Hf Hf O Hf Hf O O O Hf O O O Hf O O O Hf O Hf O Hf O O Tl O Ac O O Ac Tl", "tags": "11101010110011101010101001111111010100000111000000000001100111001111000111221212221211212222211111112212122121221211212111211122221221122111212211111111", "positions_angstrom": [[2.512, 5.81, 11.891], [7.734, 8.376, 9.678], [9.756, 2.342, 12.115], [5.884, 2.443, 5.595], [0.63, 1.559, 11.583], [0.564, 1.267, 5.51], [7.1, 1.578, 12.085], [8.22, 1.629, 8.396], [8.675, 6.017, 9.616], [2.876, 6.001, 10.347], [4.979, 0.571, 7.361], [3.121, 4.092, 7.778], [6.462, 9.489, 11.744], [0.367, 8.982, 9.981], [0.999, 7.98, 12.439], [8.508, 2.124, 5.356], [9.024, 8.925, 11.885], [9.2, 8.319, 5.973], [1.519, 8.278, 9.095], [8.0, 7.351, 5.367], [5.72, 0.869, 9.975], [5.835, 0.018, 8.614], [7.609, 8.399, 11.298], [1.862, 1.843, 8.873], [3.276, 1.653, 5.727], [4.237, 8.028, 9.061], [8.432, 2.061, 9.902], [3.198, 4.788, 9.272], [9.731, 5.551, 12.204], [1.909, 6.721, 13.178], [7.805, 4.099, 11.463], [1.636, 6.751, 9.613], [7.012, 6.582, 7.644], [8.504, 5.653, 11.248], [3.934, 6.487, 6.265], [2.965, 8.983, 9.38], [9.583, 1.3, 7.592], [5.411, 6.386, 5.571], [4.66, 1.943, 6.545], [0.157, 7.94, 5.323], [6.974, 6.236, 6.042], [0.574, 0.013, 12.115], [3.166, 1.82, 9.857], [8.257, 2.527, 11.426], [1.915, 0.639, 7.781], [9.534, 1.0, 5.989], [1.792, 3.168, 7.91], [2.84, 7.321, 5.406], [8.152, 7.243, 8.604], [7.395, 0.229, 8.207], [2.162, 9.77, 5.52], [4.149, 7.168, 7.707], [7.429, 4.682, 5.724], [3.195, 5.057, 6.49], [1.643, 8.293, 5.903], [4.431, 0.817, 12.136], [4.257, 6.926, 10.258], [9.048, 9.944, 5.722], [7.467, 2.858, 7.637], [7.398, 6.831, 11.737], [4.433, 3.396, 11.655], [5.942, 0.536, 11.552], [4.41, 3.12, 7.634], [1.981, 0.748, 6.136], [3.545, 2.114, 11.451], [0.644, 1.696, 9.955], [5.485, 8.99, 8.874], [2.041, 2.111, 12.182], [7.337, 3.072, 6.029], [9.196, 7.953, 7.576], [1.437, 8.235, 7.5], [0.11, 9.014, 11.602], [7.595, 3.028, 15.078], [0.644, 8.657, 18.81], [2.267, 0.55, 22.249], [0.515, 6.948, 22.673], [5.64, 1.087, 16.897], [2.27, 9.796, 20.664], [7.763, 0.678, 18.132], [5.768, 9.804, 20.661], [9.266, 0.551, 22.247], [5.768, 7.276, 20.862], [9.292, 9.964, 18.574], [5.767, 0.553, 22.245], [5.565, 3.591, 16.969], [0.632, 8.505, 15.501], [5.767, 2.026, 20.855], [7.288, 2.443, 16.912], [7.518, 8.39, 21.145], [7.518, 4.508, 22.618], [5.767, 5.803, 22.25], [0.519, 3.136, 21.147], [4.019, 4.507, 22.621], [0.382, 5.922, 18.692], [7.471, 7.382, 17.454], [0.766, 2.333, 17.07], [0.567, 3.427, 18.993], [4.062, 3.425, 19.071], [3.043, 7.633, 13.889], [9.15, 6.1, 16.771], [0.517, 4.506, 22.618], [9.268, 7.272, 20.852], [9.332, 3.259, 17.09], [7.52, 6.95, 22.672], [5.775, 6.255, 16.99], [7.518, 3.14, 21.144], [2.267, 7.269, 20.858], [9.064, 8.656, 17.112], [4.016, 8.388, 21.148], [9.265, 4.708, 18.522], [7.518, 9.758, 22.62], [0.516, 9.755, 22.615], [7.416, 3.425, 18.874], [2.267, 2.019, 20.857], [4.024, 8.656, 19.038], [7.464, 8.711, 19.066], [4.015, 6.949, 22.677], [5.75, 4.846, 18.571], [9.268, 2.022, 20.857], [7.549, 5.96, 18.851], [4.044, 0.699, 18.84], [2.194, 4.969, 18.578], [4.017, 3.139, 21.146], [4.089, 7.434, 17.424], [4.024, 5.953, 18.858], [2.348, 10.072, 18.423], [2.267, 5.799, 22.25], [5.767, 4.554, 20.663], [4.017, 1.699, 22.673], [4.019, 9.757, 22.622], [4.022, 2.225, 17.467], [7.516, 1.7, 22.67], [9.265, 9.799, 20.662], [2.387, 3.618, 17.073], [5.856, 10.155, 18.44], [9.268, 4.549, 20.66], [0.517, 1.697, 22.676], [2.259, 6.52, 17.126], [0.332, 7.398, 17.071], [2.969, 9.061, 16.814], [9.267, 5.802, 22.244], [0.386, 0.64, 18.206], [0.518, 8.385, 21.144], [2.27, 4.548, 20.665], [5.846, 8.727, 17.061], [5.534, 4.201, 14.01], [0.481, 2.333, 15.15], [9.824, 4.23, 14.392], [2.451, 1.049, 16.844], [1.112, 5.762, 14.17], [2.235, 9.701, 14.602], [5.779, 4.354, 9.777]]}, "structure_after_r2SCAN": {"cell_angstrom": [10.5, 10.5, 28.0], "elements": "O O O O Si O O Si O Si O Si O O O O O Si Si O O Si Si Si O Si O O O Si O O O Si Si O O O Si O Si O O Si O Si O O Si O O O O O Si O O O O O O Si O Si Si O O O Si O O Si O O Hf O O O O O Hf O Hf Hf O O O Hf Hf O Hf Hf O O Hf Hf O O O O O O O O O Hf O O Hf Hf O O O O O O O Hf O O O Hf Hf Hf O Hf Hf O O O Hf O O O Hf O O O Hf O Hf O Hf O O Tl O Ac O O Ac Tl", "tags": "11101010110011101010101001111111010100000111000000000001100111001111000111221212221211212222211111112212122121221211212111211122221221122111212211111111", "positions_angstrom": [[2.485, 5.769, 11.866], [7.739, 8.378, 9.675], [9.846, 2.384, 12.053], [5.884, 2.443, 5.595], [0.7, 1.602, 11.543], [0.564, 1.267, 5.51], [7.168, 1.628, 12.067], [8.22, 1.629, 8.396], [8.724, 6.024, 9.553], [2.865, 6.001, 10.328], [4.979, 0.571, 7.361], [3.121, 4.092, 7.778], [6.525, 9.53, 11.739], [0.337, 9.036, 9.89], [1.094, 8.011, 12.196], [8.508, 2.124, 5.356], [9.086, 9.005, 11.858], [9.2, 8.319, 5.973], [1.514, 8.288, 9.09], [8.0, 7.351, 5.367], [5.762, 0.896, 9.959], [5.835, 0.018, 8.614], [7.678, 8.437, 11.297], [1.862, 1.843, 8.873], [3.276, 1.653, 5.727], [4.232, 8.025, 9.068], [8.446, 2.073, 9.899], [3.193, 4.788, 9.261], [9.927, 5.63, 12.016], [2.164, 7.021, 12.988], [7.923, 4.161, 11.404], [1.631, 6.752, 9.58], [7.012, 6.582, 7.644], [8.625, 5.693, 11.18], [3.934, 6.487, 6.265], [2.962, 8.98, 9.389], [9.583, 1.3, 7.592], [5.411, 6.386, 5.571], [4.66, 1.943, 6.545], [0.157, 7.94, 5.323], [6.974, 6.236, 6.042], [0.677, 0.063, 12.024], [3.214, 1.787, 9.778], [8.331, 2.58, 11.43], [1.915, 0.639, 7.781], [9.534, 1.0, 5.989], [1.792, 3.168, 7.91], [2.84, 7.321, 5.406], [8.152, 7.243, 8.604], [7.395, 0.229, 8.207], [2.162, 9.77, 5.52], [4.149, 7.168, 7.707], [7.429, 4.682, 5.724], [3.195, 5.057, 6.49], [1.643, 8.293, 5.903], [4.512, 0.914, 12.088], [4.254, 6.915, 10.251], [9.048, 9.944, 5.722], [7.467, 2.858, 7.637], [7.533, 6.858, 11.734], [4.506, 3.479, 11.488], [6.032, 0.582, 11.53], [4.41, 3.12, 7.634], [1.981, 0.748, 6.136], [3.636, 2.194, 11.328], [0.648, 1.74, 9.922], [5.477, 8.996, 8.889], [2.139, 2.178, 12.052], [7.337, 3.072, 6.029], [9.196, 7.953, 7.576], [1.437, 8.235, 7.5], [0.164, 9.088, 11.525], [8.21, 3.199, 14.498], [1.386, 8.797, 18.162], [3.003, 0.728, 21.562], [1.25, 7.126, 21.986], [6.349, 1.186, 16.268], [3.006, 9.974, 19.978], [8.543, 0.737, 17.388], [6.504, 9.982, 19.974], [10.002, 0.729, 21.56], [6.503, 7.455, 20.175], [10.069, 9.962, 17.872], [6.503, 0.732, 21.559], [6.258, 3.68, 16.328], [1.271, 9.005, 15.014], [6.503, 2.205, 20.169], [8.0, 2.502, 16.333], [8.254, 8.568, 20.458], [8.254, 4.686, 21.931], [6.503, 5.981, 21.563], [1.254, 3.314, 20.46], [4.754, 4.685, 21.935], [1.059, 6.076, 17.852], [8.166, 7.465, 16.773], [1.471, 2.426, 16.511], [1.287, 3.615, 18.33], [4.782, 3.596, 18.404], [3.445, 7.912, 13.298], [9.698, 6.076, 16.02], [1.253, 4.684, 21.931], [10.004, 7.45, 20.165], [10.028, 3.333, 16.484], [8.256, 7.128, 21.985], [6.472, 6.332, 16.244], [8.254, 3.318, 20.457], [3.003, 7.447, 20.172], [9.785, 8.606, 16.448], [4.752, 8.566, 20.462], [9.954, 4.856, 17.846], [8.253, 9.936, 21.933], [1.252, 9.934, 21.929], [8.112, 3.542, 18.202], [3.003, 2.197, 20.17], [4.783, 8.797, 18.354], [8.194, 8.838, 18.378], [4.751, 7.127, 21.99], [6.437, 4.982, 17.894], [10.004, 2.2, 20.17], [8.23, 6.085, 18.199], [4.761, 0.826, 18.206], [2.905, 5.146, 17.878], [4.752, 3.318, 20.46], [4.814, 7.591, 16.716], [4.748, 6.116, 18.163], [3.043, 10.145, 17.767], [3.003, 5.978, 21.564], [6.502, 4.733, 19.976], [4.752, 1.877, 21.986], [4.754, 9.936, 21.935], [4.735, 2.323, 16.867], [8.252, 1.879, 21.984], [10.001, 9.978, 19.975], [3.099, 3.74, 16.42], [6.578, 10.247, 17.77], [10.004, 4.727, 19.974], [1.253, 1.875, 21.989], [3.012, 6.674, 16.43], [1.02, 7.377, 16.07], [3.753, 9.228, 16.142], [10.003, 5.98, 21.557], [1.1, 0.764, 17.607], [1.254, 8.564, 20.457], [3.005, 4.726, 19.979], [6.594, 8.832, 16.374], [6.122, 4.627, 13.91], [1.101, 2.273, 14.621], [10.317, 4.316, 14.09], [3.155, 1.176, 16.229], [1.393, 6.318, 14.242], [2.855, 10.2, 14.087], [5.85, 4.436, 9.724]]}, "run_times": ["melt and quench of 2 cells with the learned potential PET-MAD, 64 runs (152 atoms): 2,760 to 8,044 s each on 4 vCPUs (AMD EPYC).", "r²SCAN relaxation, 127 runs (152 atoms): 263 to 1,882 s each on 16 vCPUs (AMD EPYC, Intel Xeon).", "HSE06 single point, 4 runs (152 atoms): 665 to 1,235 s each on 16 vCPUs (AMD EPYC, Intel Xeon)."]}